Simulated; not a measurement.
{"formula": "Pt2RhAl", "space_group": "Cmmm", "property": "Bader charges", "method": {"name": "r²SCAN, with Bader's analysis of the density", "program": "our DFT code", "known_error": "In our tests on over 100 crystals, our DFT code's and VASP's mean charges of an element differed by 0.01 e in the median, and by about 0.3 e at most, in perchlorates, where our DFT code's match a calculation with all the electrons."}, "notes": ["A Bader charge is not an oxidation state: in a salt it's usually smaller, and in an alloy it also counts how the atoms share the space.", "Our own script averages the atoms' charges, and gives any maximum of the density on a bond between two like atoms of a non-metal or metalloid to those atoms.", "Electrons between the atoms, as in an electride, count as an atom's unless the density has a maximum there.", "The values leave out spin–orbit coupling."], "structure": {"cell": {"a": 5.457, "b": 7.519, "c": 2.805}, "sites": [["Pt", "4e", 0.25, 0.25, 0], ["Rh", "2c", 0.5, 0, 0.5], ["Al", "2d", 0, 0, 0.5]], "relaxed_in": "r²SCAN", "starting_structure": "a calculated one from the Alexandria database"}, "values": {"mean_charges_e": {"Pt": -0.99, "Rh": -0.11, "Al": 2.09}, "mean_basin_volumes_Å3": {"Pt": 18.9, "Rh": 14.4, "Al": 5.4}}, "ground_state": {"method": "r²SCAN", "program": "our DFT code", "energy_above_hull_meV_per_atom": 74, "magnetic_order": "none"}, "notes_on_the_results": {"notes": ["The remaining notes are on the crystal's structure and ground state.", "Another structure of this formula, one from Alexandria in space group Fmmm, lies 65 meV per atom below the crystal."]}, "run_times": {"this_property": ["Our DFT code, r²SCAN single point with Bader charges (4 atoms, 3,456 k-points): 16 s on 4 vCPUs (AMD EPYC)."]}}